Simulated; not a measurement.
{"formula": "Ba6In5", "space_group": "Immm", "property": "orbital make-up of the electronic states", "method": {"name": "r²SCAN, with Löwdin's projections of the states", "program": "our DFT code", "known_error": "In our tests on 61 crystals, our DFT code and VASP agreed within 0.05 eV on a centre and 1 point on a share nine times in ten, but another choice of orbitals often changes a share by 10 to 60% of itself, and typically moves a centre by 0.1 eV, or by 0.3 for an early metal's d and 0.7 for a metal's p."}, "notes": ["Our DFT code projects the states on free atoms' orbitals, made orthogonal by Löwdin's method, and our own script averages over energy, so counts and shares are approximate.", "A shell's centre is the mean energy of the middle 80% of its filled states, over all its element's atoms, and its marks are the means around their 10% and 90% points. Its count includes its share of the bonds, so a formally empty shell has one too.", "Energies are from the Fermi level, and states are counted down to −17 eV. A shell may have gaps between its marks, so its centre is a mean and needn't be a level. Weight in a distant band can pull a mark far out, and the centre too.", "Densities of states are of both spins, and are converged to about 5%, except beside narrow peaks and in dips. Those at the Fermi level are averaged over about 0.1 eV, so beside a steep edge they take in its tail.", "The rest of the states lies in shells that aren't named, such as most elements' outer s, or in no orbital, as between the atoms. Most metals' empty p shells aren't projected on, so their neighbours' counts and shares take in part of that weight.", "The empty d shell of Ba is projected on for the shares, and not for the counts.", "The d shell of Ba is wide enough to take in part of the neighbours' states, so its weight at the Fermi level can be too high.", "These states are calculated without spin–orbit coupling, which would split Ba 5p and In 5p."], "caution": "The crystal's structure or ground state is in some doubt; see the notes after the results.", "values": {"filled_shells": {"Ba 5p": {"electrons_per_atom": 6.0, "centre_eV": -14.28, "lower_mark_eV": -14.7, "upper_mark_eV": -14.0}, "In 5s": {"electrons_per_atom": 1.7, "centre_eV": -5.01, "lower_mark_eV": -5.8, "upper_mark_eV": -3.5}, "In 5p": {"electrons_per_atom": 2.7, "centre_eV": -1.05, "lower_mark_eV": -4.3, "upper_mark_eV": -0.3}}, "states_at_the_fermi_level_per_eV_per_atom": 0.41, "mean_states_per_eV_per_atom_in_ranges_from_the_fermi_level": {"−1.5 to 0 eV": 0.87, "−0.3 to 0 eV": 0.45, "0 to 0.3 eV": 0.66, "0 to 1.5 eV": 0.8}, "shares_at_the_fermi_level_percent": {"In 5p": 46, "Ba 5d": 45, "In 5s": 2, "the rest": 7}, "states_at_the_fermi_level_per_eV_per_atom_of_its_element": {"Ba 5d": 0.33, "In 5s": 0.018, "In 5p": 0.41}}, "structure": {"cell": {"a": 5.986, "b": 8.597, "c": 17.995}, "sites": [["Ba", "4g", 0, 0.246, 0], ["Ba", "8l", 0, 0.2488, 0.3372], ["In", "2b", 0, 0.5, 0.5], ["In", "4i", 0, 0, 0.1729], ["In", "4j", 0.5, 0, 0.3256]], "relaxed_in": "r²SCAN", "starting_structure": "a calculated one from the Alexandria database"}, "ground_state": {"method": "r²SCAN", "program": "our DFT code", "energy_above_hull_meV_per_atom": 51, "magnetic_order": "ferrimagnetic"}, "notes_on_the_results": {"notes": ["Within 1.5 eV of the Fermi level the density of states, per eV and atom and averaged over about 0.1 eV, is highest (1.48) at the upper end of that range. Within 1.5 eV of the Fermi level it is lowest (0.39) at −0.05 eV.", "The remaining notes are on the crystal's structure and ground state.", "DFT often gives a metal weak moments that the real one lacks, so this one's may not be real."]}, "run_times": {"this_property": ["Our DFT code, r²SCAN single point with density of states, 4 runs (11 atoms, 6×6×6 k-mesh, 12×12×12 k-mesh for the density of states, spin-polarised): 2.4 to 4.1 min each on 16 vCPUs (AMD EPYC), summing to 13 min.", "Of these, the runs added for the analysis of the shells (methods run: r²SCAN) used 87 vCPU-minutes.", "Of these, the runs added for the analysis of the Fermi level (methods run: r²SCAN) used 2.1 vCPU-hours.", "A calculation may also rest on runs that weren't added for it."]}}